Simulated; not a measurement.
{"formula": "MgBeO2", "space_group": "Pna2_1", "property": "point defect", "of": {"defect": "Al on Mg's site"}, "method": {"name": "HSE06 supercell at one k-point, with the atoms held where r²SCAN left them after a search in PBEsol, and corrected for its size", "program": "VASP 6.6.1, with our DFT code for the band gap and the permittivities, and pydefect 0.10.1 for the correction"}, "notes": ["Charges from +1 to −1 were calculated, in a supercell of 128 atoms whose images lie 11.1 Å apart. There, at one mean-value k-point, away from Γ, VASP relaxed eleven defect structures with PBEsol, and then, with r²SCAN, the best at each charge that the defect held. A relaxation stops, often at its first step in the second functional, once it is predicted to gain under 4 meV more in the first or 8 meV in the second, and that gain is counted. One that runs out of steps may have up to 50 meV left. The size correction (after Kumagai and Oba) uses a static permittivity of 6.5 to 7.8 by axis.", "Only the nearest neighbours are listed, so longer bonds may be left out.", "The remaining notes are on the crystal's structure and ground state.", "The gap in r²SCAN is typically 20 to 30% too narrow, by our tests."], "caution": "Some of these results are doubtful; see the notes after them.", "values": {"host_band_gap_eV": 6.55, "stable_charges": [1, 0], "transition_levels": [{"charges": "+1/0", "above_valence_band_eV": 6.43, "below_conduction_band_eV": 0.12, "kind": "shallow donor"}]}, "structure": {"cell": {"a": 5.135, "b": 6.017, "c": 4.679}, "sites": [["Mg", "4a", 0.099, 0.1213, 0], ["Be", "4a", 0.0703, 0.6247, 0.0152], ["O", "4a", 0.0468, 0.5982, 0.3634], ["O", "4a", 0.1083, 0.1504, 0.4261]], "relaxed_in": "r²SCAN", "starting_structure": "a calculated one from the Alexandria database"}, "ground_state": {"method": "r²SCAN", "program": "our DFT code", "energy_above_hull_meV_per_atom": 103, "magnetic_order": "none"}, "notes_on_the_results": {"notes": ["VASP then ran HSE06 on two of the defect's structures and on the perfect cell, with the atoms held. Those are the states that were stable in r²SCAN or might become so, and the hybrid hasn't tested any other charge. The valence-band top is the perfect cell's highest level, moved by r²SCAN's step from its k-point to the true top, and the gap of 6.6 eV is HSE06's by our DFT code.", "As the Fermi level rises through the gap, the defect's charge goes from +1 to 0. (+1/0) is shallow: no deeper state of its electron was found, and a hydrogen-like model with a calculated band mass of 0.43 free-electron masses binds it by roughly 0.12 eV. No negative state was found to be stable in the gap.", "Counting from the valence-band top, the study from r²SCAN's energies, in the same gap, has (+1/0) shallow, about 0.12 eV from the conduction-band bottom by a hydrogen-like model.", "At a charge of +1, it has 4 O at 1.78 to 1.81 Å, where Mg had 4 O at 1.93 to 2.00 Å.", "In HSE06 some of the charge is in a band at a charge of 0, so that state is left out.", "These further numbers aren't settled. A state at a charge of 0 isn't counted, since some of the charge is in a band. If it is counted, then by HSE06's own states, at +1 and 0, (+1/0) lies 0.10 eV inside the conduction band. The energy of so spread an electron depends on the cell. At its one k-point, the perfect crystal's lowest empty level lies 0.54 eV above the conduction-band bottom, and the electron gains up to 0.11 eV by exchange with itself.", "A shallow level's depth isn't the hybrid's own, since the model takes its mass and permittivity from the study in r²SCAN. HSE06 often makes so wide a gap too narrow, by a few tenths of an eV or, in the widest, by over 2 eV, so levels may lie further from one edge or both than is given, and one just inside the true gap may be missed."], "on_the_method": {"known_error": "Twenty donors' levels were 0.13 eV from measured ones on average, but the eight deeper than 0.1 eV were 0.3 off and the worst 1.2."}}, "run_times": {"this_property": ["Our DFT code, r²SCAN single point (16 atoms, 72 k-points): 13 s on 4 vCPUs (Intel Xeon).", "Our DFT code, HSE06 single point with band energies (16 atoms, 36 k-points, bands at 1 k-point): 20 s on 16 vCPUs (Intel Xeon).", "Our DFT code, r²SCAN single point with band energies (16 atoms, 180 k-points, bands at 4 k-points): 17 s on 4 vCPUs (Intel Xeon).", "Our DFT code, r²SCAN DFPT Γ-point phonons, permittivity and Born charges with their ground state (16 atoms, 72 k-points, further k-points of its own for the field's response): 23 s on 16 vCPUs (AMD EPYC).", "pydefect, finite-size charge corrections, 11 runs: 2 to 3 s each on 4 vCPUs, summing to 24 s.", "Its runs, timed or not, include those on the perfect crystal, and the semilocal search for the defect's structures."]}}